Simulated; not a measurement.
{"formula": "Na2AsBr5", "space_group": "C2", "property": "refractive index and optical absorption", "method": {"name": "r²SCAN+rVV10 by independent particles, moved to HSE06's gap, without excitons, local fields, phonons or spin–orbit coupling", "program": "dft", "known_error": "In our tests on 54 crystals with direct gaps over 1.2 eV, it missed the refractive index measured below the gap by 3% on average, while Abbe numbers were about a quarter too high, and absorption near the edge was often only half the measured."}, "notes": ["The onsets share the error of HSE06's gap. In our tests on 150 semiconductors to which it gave 1 to 4 eV, HSE06 missed the measured gap by 0.3 eV on average, and was up to about 1 eV too narrow in ionic ones.", "Coordinates of k are in the reciprocal axes of the conventional cell.", "The remaining notes are on the crystal's structure and ground state.", "The gap of a halide in r²SCAN+rVV10 is typically 25 to 35% too narrow, by our tests."], "caution": "Some of these results are doubtful; see the notes after them.", "structure": {"cell": {"a": 12.916, "b": 5.794, "c": 8.811, "beta": 132.97}, "sites": [["Na", "4c", 0.1928, 0, 0.782], ["As", "2a", 0, 0.0206, 0], ["Br", "2a", 0, 0.4391, 0], ["Br", "4c", 0.0837, 0.9727, 0.3653], ["Br", "4c", 0.2703, 0.9986, 0.1833]], "relaxed_in": "r²SCAN+rVV10", "starting_structure": "a calculated one from the Alexandria database"}, "values": {"refractive_index_at_long_wavelengths": 2.07, "electronic_permittivity": 4.3, "refractive_index_at_589_nm": 2.24, "refractive_index_at_589_nm_by_polarisation": {"along b": 2.19, "at 33° from a": 2.23, "at 10° from c": 2.29}, "birefringence_at_long_wavelengths": 0.152, "birefringence_at_589_nm": 0.102, "abbe_number": null, "onset_of_direct_absorption_at_1_per_μm_eV": 2.51, "onset_above_band_gap_eV": 0.05, "onset_of_direct_absorption_at_10_per_μm_eV": 2.62, "direct_absorption_at_589_nm_per_μm": 0, "efficiency_of_an_ideal_solar_cell_0.5_μm_thick_by_direct_absorption_percent": 11.9}, "ground_state": {"method": "r²SCAN+rVV10", "program": "dft", "energy_above_hull_meV_per_atom": 76, "magnetic_order": "none"}, "notes_on_the_results": {"notes": ["Every transition is moved up by 0.50 eV, which makes the least direct gap 2.51 eV, as in HSE06. The band gap in HSE06 is 2.46 eV, and without phonons nothing is absorbed between the two.", "The transition across r²SCAN+rVV10's least direct gap, at a point near k = (0, 0.5, 0.5), is weak: its Kane energy 2|p|²/m is 0.60 eV, as a mean over polarisations. The first transition at that point whose mean Kane energy is 1 eV or more lies 1.43 eV higher.", "Some polarisation reaches 1 per μm at 2.51 eV, and at 3.16 eV all of them do, a spread of 0.65 eV. The first polarisation lies along b and the last at 21° from a, 90° apart.", "Up to 10 eV, the mean ε₂, smoothed by 0.1 eV, has peaks of 1.3 at 2.7 eV, 8.3 at 4.3 eV and 7.0 at 5.5 eV.", "The mean index rises by 0.3839 from 656 to 486 nm, for an Abbe number of 3.2, which doesn't count, since the crystal absorbs at or near those wavelengths.", "Sunlight (AM1.5G) offers 6.7 mA/cm² above the band gap of 2.46 eV, of which a film 500 nm thick on a mirror, with no reflection at its front, absorbs 6.0 by direct transitions. With only the radiative loss of a perfect absorber with that gap, a film's efficiency would be 11.9%.", "Spin–orbit coupling, which is left out, narrows the band gap by 0.06 eV, and may move the onsets by as much."]}, "run_times": {"this_property": ["HSE06 single point with band energies (8 atoms, 45 k-points, bands at 9 k-points): 22 s on 16 vCPUs (Intel Xeon).", "r²SCAN+rVV10 single point with independent-particle optics (8 atoms, 75 k-points, 77 bands, k·p interpolation between the k-points): 70 s on 4 vCPUs (Intel Xeon).", "r²SCAN+rVV10 single point with independent-particle optics (8 atoms, 75 k-points, 1 k-point for the optics, 16 empty bands): 46 s on 4 vCPUs (Intel Xeon).", "Together these used 14 vCPU-minutes."]}}